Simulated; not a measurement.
{"formula": "Ba2BN2F", "space_group": "Pnma", "property": "electronic permittivity and Born charges", "method": {"name": "HSE06 perturbation theory, with the ions held, on the structure from r²SCAN", "program": "dft", "known_error": "In our tests of HSE06 on 19 crystals without moments, the electronic permittivity was typically 2% from the measured one, and at worst 35% too low."}, "notes": ["The indices and the reflectance, at normal incidence, hold well below the gap and above the vibrations, and the polarisability is by Clausius and Mossotti's relation. A single permittivity is a mean over directions, and the single index and the reflectance follow from the mean electronic permittivity. The principal indices are listed lowest first, and the birefringence is their spread.", "Tensors have x along a and y in the plane of a and b, and a Born tensor is that of the atom at its site's listed position, with a row for each direction of the field. An element's sites are numbered in the structure's order.", "The structure's stability wasn't tested in HSE06.", "The remaining notes are on the crystal's structure and ground state.", "The gap in r²SCAN is typically 20 to 30% too narrow, by our tests."], "values": {"electronic_permittivity": 3.48, "refractive_index": 1.87, "principal_refractive_indices": [1.807, 1.863, 1.926], "birefringence": 0.119, "reflectance_below_the_gap": 0.091, "electronic_polarisability_Å3_per_formula_unit": 12.7, "electronic_permittivity_tensor": [[3.47, 0, 0], [0, 3.26, 0], [0, 0, 3.71]], "born_charges_e": [{"site": "Ba1", "mean": 2.75, "tensor": [[2.82, 0, 0.02], [0, 2.66, 0], [0.02, 0, 2.77]]}, {"site": "Ba2", "mean": 2.59, "tensor": [[2.41, 0, -0.15], [0, 2.69, 0], [0.06, 0, 2.67]]}, {"site": "B", "mean": 0.86, "tensor": [[1.28, 0, -1.85], [0, -0.37, 0], [-1.89, 0, 1.67]]}, {"site": "N1", "mean": -2.42, "tensor": [[-2.57, 0, 0.89], [0, -1.8, 0], [0.88, 0, -2.9]]}, {"site": "N2", "mean": -2.32, "tensor": [[-2.37, 0, 0.92], [0, -1.77, 0], [0.96, 0, -2.83]]}, {"site": "F", "mean": -1.45, "tensor": [[-1.57, 0, -0.25], [0, -1.4, 0], [-0.11, 0, -1.38]]}]}, "structure": {"cell": {"a": 10.607, "b": 4.192, "c": 10.536}, "sites": [["Ba", "4c", 0.0287, 0.25, 0.1654], ["Ba", "4c", 0.1777, 0.25, 0.5144], ["B", "4c", 0.2226, 0.25, 0.8299], ["N", "4c", 0.1422, 0.25, 0.9293], ["N", "4c", 0.3111, 0.25, 0.7397], ["F", "4c", 0.4495, 0.25, 0.0949]], "relaxed_in": "r²SCAN", "starting_structure": "a guess, made by putting other elements into another crystal's structure, and relaxing or resizing it with learned potentials"}, "ground_state": {"method": "r²SCAN", "program": "dft", "energy_above_hull_meV_per_atom": 0, "magnetic_order": "none"}, "run_times": {"this_property": ["HSE06 single point (24 atoms, 12 k-points): 17 s on 16 vCPUs (AMD EPYC).", "HSE06 DFPT permittivity and Born charges with their ground state (24 atoms, 12 k-points, further k-points of its own for the field's response): 46 s on 32 vCPUs (AMD EPYC).", "Together these used 29 vCPU-minutes."]}}